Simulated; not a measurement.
{"material": "Rh(111) on Ta-ended TaN(0001) (tungsten carbide structure)", "family": "metal films on ceramics with which they would react", "design": {"metal": "Rh(111)", "substrate": "theta-TaN(0001):Ta"}, "interface": "Rh(111) on Ta-ended TaN(0001) (tungsten carbide structure)", "metal_structure": "fcc", "model": "A clean film on a clean face, at 0 K. It is strained to a common cell with at least six of its atoms to a layer, and never to a smaller one or a multiple of that, even where the two lattices match, so it usually meets the face at many different sites. The work of adhesion is the work to part them, or twice the metal's surface energy if that is less. The contact angle follows from it by the Young–Dupré equation.", "method": "r²SCAN+rVV10 with PAW at 450 eV, in the DFT code. The learned potential PET-MAD searched for the face's reconstruction and the film's placing, and DFT relaxed the lowest that it found, with the ceramic's lower half held and the film's outer layers rigid. There is no dipole correction. Each material's crystal and surface energy, and an insulator's band edges, were calculated once beforehand, and aren't among this design's timed runs.", "check_against_measurements": {"summary": "This method failed its check. On 45 pairs that would react, changes in the work of adhesion were 1.3 J/m² from those of liquid drops, mostly read at second hand, where 0.45 was allowed and predicting none gives 0.94. Under half of the large changes had the right sign. The drops' works were divided by 0.78, for temperature. A real drop lies on the products of its reaction, while this film lies on the unreacted crystal. The angle was not scored, and the height and any barrier are unchecked.", "properties": {}}, "known_limit": "The work to part is the strained film's, while the metal's surface energy is the unstrained one. The contact angle, the cap on the work of adhesion and any interface energy therefore mix the two, and may be biased where the strain changes the film's area by over 5%, as it does in this cell. The size of that bias wasn't calculated.", "warnings": ["This face's ending names its highest atoms, or an ionic crystal's highest cation, which needn't make up its whole outer plane."], "work_of_adhesion_J_per_m2": 5.34, "work_to_part_J_per_m2": 6.41, "work_to_part_before_sides_relax_J_per_m2": 6.65, "work_to_part_by_PET_MAD_J_per_m2": 6.34, "contact_angle_degrees": 0, "metal_surface_energy_J_per_m2": 2.67, "ceramic_surface_energy_mean_of_both_faces_J_per_m2": 4.51, "first_layer_above_highest_ceramic_atom_angstrom": 2.26, "first_layer_to_nearest_ceramic_atom": {"Rh–Ta": {"least_angstrom": 2.5, "mean_angstrom": 2.56}, "Rh–N": {"least_angstrom": 3.66, "mean_angstrom": 3.89}}, "in_the_top_angstrom_of_a_cell_of_the_bare_face": "1 Ta", "area_angstrom2": 52.0, "film_principal_strains": [-0.0354, -0.0354], "angle_as_laid_between_film_shortest_in_plane_bond_and_face_shortest_repeat_degrees": 19.1, "k_mesh": [4, 4, 1], "crystals": ["TaN is indexed in P-6m2, with a = 2.930 Å, c = 2.880 Å, as DFT relaxed it. It started from the Crystallography Open Database's entry 1538016, which PET-MAD relaxed first."], "structure_relaxed_by_PET_MAD": {"cell_angstrom": [[-1.465, 7.612, 0.0], [-7.325, 2.537, 0.0], [0.0, 0.0, 26.923]], "elements": ["Ta", "Ta", "Ta", "Ta", "Ta", "Ta", "Ta", "N", "N", "N", "N", "N", "N", "N", "Ta", "Ta", "Ta", "Ta", "Ta", "Ta", "Ta", "N", "N", "N", "N", "N", "N", "N", "Ta", "Ta", "Ta", "Ta", "Ta", "Ta", "Ta", "N", "N", "N", "N", "N", "N", "N", "Rh", "Rh", "Rh", "Rh", "Rh", "Rh", "Rh", "Rh", "Rh", "Rh", "Rh", "Rh", "Rh", "Rh", "Rh", "Rh", "Rh", "Rh", "Rh", "Rh", "Rh", "Rh", "Rh", "Rh", "Rh", "Rh", "Rh", "Rh", "Rh", "Rh", "Rh", "Rh", "Rh", "Rh", "Rh", "Rh"], "positions_angstrom": [[-7.369, 7.592, 12.432], [-4.396, 7.669, 12.391], [-5.829, 5.075, 12.434], [-2.976, 5.069, 12.384], [-4.39, 2.534, 12.394], [-1.433, 2.53, 12.392], [-7.325, 2.505, 12.35], [-2.929, 3.384, 10.931], [-7.323, 5.92, 10.934], [-1.459, 0.84, 10.912], [-5.865, 3.378, 10.929], [-1.479, 5.913, 10.92], [-5.867, 8.458, 10.936], [-4.4, 5.932, 10.933], [-7.326, 7.612, 9.498], [-4.398, 7.612, 9.491], [-5.861, 5.077, 9.499], [-2.93, 5.075, 9.491], [-4.397, 2.539, 9.495], [-1.466, 2.537, 9.491], [-0.001, 0.0, 9.481], [-2.93, 3.383, 8.089], [-7.325, 5.92, 8.089], [-1.465, 0.846, 8.089], [-5.86, 3.383, 8.089], [-1.465, 5.92, 8.089], [-5.86, 8.458, 8.089], [-4.395, 5.92, 8.089], [-7.324, 7.612, 6.539], [-4.395, 7.612, 6.539], [-5.86, 5.074, 6.539], [-2.93, 5.074, 6.539], [-4.394, 2.537, 6.539], [-1.465, 2.537, 6.539], [-7.324, 2.537, 6.539], [-2.929, 3.384, 5.5], [-7.324, 5.921, 5.5], [-1.464, 0.846, 5.5], [-5.859, 3.384, 5.5], [-1.464, 5.921, 5.5], [-5.859, 8.458, 5.5], [-4.394, 5.921, 5.5], [-9.873, 11.009, 14.498], [-7.378, 10.217, 14.556], [-12.255, 11.828, 14.676], [-9.252, 8.507, 14.524], [-6.852, 7.64, 14.892], [-11.769, 9.24, 14.697], [-10.304, 13.597, 14.728], [-7.926, 12.709, 14.875], [-12.751, 14.374, 14.684], [-10.798, 12.145, 16.99], [-8.37, 11.275, 17.021], [-13.236, 12.973, 17.012], [-10.302, 9.597, 16.958], [-7.871, 8.771, 17.012], [-12.72, 10.447, 17.053], [-11.304, 14.687, 17.01], [-8.861, 13.842, 17.075], [-13.733, 15.5, 17.036], [-11.778, 13.264, 19.236], [-9.336, 12.418, 19.236], [-6.895, 11.572, 19.236], [-11.289, 10.726, 19.236], [-8.848, 9.881, 19.236], [-6.406, 9.035, 19.236], [-10.801, 8.189, 19.236], [-8.36, 7.343, 19.236], [-5.918, 6.498, 19.236], [-9.824, 11.008, 21.424], [-7.383, 10.162, 21.424], [-12.266, 11.854, 21.424], [-9.336, 8.471, 21.424], [-6.895, 7.625, 21.424], [-11.778, 9.317, 21.424], [-10.313, 13.546, 21.424], [-7.871, 12.7, 21.424], [-12.754, 14.391, 21.424]]}, "structure_relaxed_by_DFT": {"cell_angstrom": [[-1.465, 7.612, 0.0], [-7.325, 2.537, 0.0], [0.0, 0.0, 26.923]], "elements": ["Ta", "Ta", "Ta", "Ta", "Ta", "Ta", "Ta", "N", "N", "N", "N", "N", "N", "N", "Ta", "Ta", "Ta", "Ta", "Ta", "Ta", "Ta", "N", "N", "N", "N", "N", "N", "N", "Ta", "Ta", "Ta", "Ta", "Ta", "Ta", "Ta", "N", "N", "N", "N", "N", "N", "N", "Rh", "Rh", "Rh", "Rh", "Rh", "Rh", "Rh", "Rh", "Rh", "Rh", "Rh", "Rh", "Rh", "Rh", "Rh", "Rh", "Rh", "Rh", "Rh", "Rh", "Rh", "Rh", "Rh", "Rh", "Rh", "Rh", "Rh", "Rh", "Rh", "Rh", "Rh", "Rh", "Rh", "Rh", "Rh", "Rh"], "positions_angstrom": [[-7.372, 7.596, 12.406], [-4.382, 7.654, 12.38], [-5.823, 5.077, 12.402], [-2.952, 5.08, 12.378], [-4.406, 2.539, 12.371], [-1.434, 2.51, 12.384], [-7.326, 2.51, 12.344], [-2.924, 3.378, 10.932], [-7.32, 5.914, 10.932], [-1.46, 0.839, 10.904], [-5.863, 3.383, 10.912], [-1.473, 5.916, 10.908], [-5.87, 8.458, 10.929], [-4.39, 5.932, 10.92], [-7.324, 7.61, 9.497], [-4.396, 7.612, 9.49], [-5.86, 5.076, 9.495], [-2.931, 5.073, 9.489], [-4.395, 2.537, 9.49], [-1.462, 2.536, 9.492], [0.001, -0.001, 9.482], [-2.93, 3.383, 8.089], [-7.325, 5.92, 8.089], [-1.465, 0.846, 8.089], [-5.86, 3.383, 8.089], [-1.465, 5.92, 8.089], [-5.86, 8.458, 8.089], [-4.395, 5.92, 8.089], [-7.324, 7.612, 6.539], [-4.395, 7.612, 6.539], [-5.86, 5.074, 6.539], [-2.93, 5.074, 6.539], [-4.394, 2.537, 6.539], [-1.465, 2.537, 6.539], [-7.324, 2.537, 6.539], [-2.929, 3.384, 5.5], [-7.324, 5.921, 5.5], [-1.464, 0.846, 5.5], [-5.859, 3.384, 5.5], [-1.464, 5.921, 5.5], [-5.859, 8.458, 5.5], [-4.394, 5.921, 5.5], [-9.86, 10.999, 14.54], [-7.379, 10.193, 14.575], [-12.233, 11.851, 14.606], [-9.259, 8.513, 14.556], [-6.841, 7.639, 14.856], [-11.755, 9.255, 14.716], [-10.304, 13.62, 14.715], [-7.92, 12.709, 14.823], [-12.778, 14.376, 14.618], [-10.794, 12.162, 16.95], [-8.363, 11.283, 16.974], [-13.232, 12.976, 16.96], [-10.306, 9.606, 16.95], [-7.86, 8.765, 16.981], [-12.718, 10.452, 16.993], [-11.309, 14.694, 16.962], [-8.86, 13.849, 17.016], [-13.745, 15.5, 16.992], [-11.774, 13.27, 19.193], [-9.332, 12.425, 19.193], [-6.891, 11.579, 19.193], [-11.286, 10.733, 19.193], [-8.844, 9.887, 19.193], [-6.402, 9.042, 19.193], [-10.797, 8.196, 19.193], [-8.356, 7.35, 19.193], [-5.914, 6.504, 19.193], [-9.821, 11.015, 21.38], [-7.379, 10.169, 21.38], [-12.262, 11.861, 21.38], [-9.332, 8.478, 21.38], [-6.891, 7.632, 21.38], [-11.774, 9.324, 21.38], [-10.309, 13.552, 21.38], [-7.867, 12.707, 21.38], [-12.75, 14.398, 21.38]]}, "work_of_adhesion_is_capped": "The calculated work to part is larger than the metal's own work of cohesion, so the work of adhesion is the latter. The work to part is the interface's, and a margin of under about 0.1 J/m² doesn't settle which would break first.", "notes_on_the_results": {"warnings": ["By PET-MAD's energies of known phases, these two would react, by 0.14 eV an atom. This is their contact before any new phase has grown."]}, "run_times": ["search of a film's placings with PET-MAD (78 atoms): 53 s on 16 vCPUs (AMD EPYC).", "r²SCAN+rVV10 relaxation of a slab, 5 runs (36 to 78 atoms): 27 to 320 s each on 16 vCPUs (AMD EPYC, Intel Xeon)."]}